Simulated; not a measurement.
{"formula": "TlNiAsO4", "space_group": "R-3", "property": "magnetic ordering temperature, exchange couplings and magnons", "method": {"name": "r²SCAN+U (U = 2.4 eV on Ni) fit to collinear orders' energies, with a classical Monte Carlo", "program": "The DFT code and UppASD 6.0.2", "known_error": "On oxides and fluorides with a U it was mostly too low, and came within a quarter of the measured ordering temperature for 7 of 9 in our first test but only 1 of 11 in a second, where it gave 0.1 to 2 times the measured one, and it was far too high for a ferromagnetic iodide."}, "notes": ["The couplings are from the energies of collinear orders, with the relaxed crystal held. 11 runs were made, in cells of up to 28 atoms. The k-meshes have 24 to 49 points.", "The Curie–Weiss temperature is much rougher than an ordering temperature, and can have the wrong sign where couplings compete.", "A coupling's neighbours are the number of such pairs that an atom of its first site has, on average.", "With the same couplings, quantum spins S would have mean-field and Curie–Weiss temperatures (S + 1)/S times as large as these classical ones.", "With a U the couplings and magnons may still be too strong. Classical spins order too low, which can hide that in the temperature.", "The values leave out spin–orbit coupling.", "The remaining notes are on the crystal's structure and ground state.", "In our tests on oxides of divalent Mn or Ni, the gap in r²SCAN with a U was mostly too narrow, by up to 1.8 eV.", "With spin–orbit coupling a gap in r²SCAN+U is usually too narrow, so it needn't be nearer the real one than the gap without.", "r²SCAN+U can choose the wrong magnetic order, or give one to a crystal that really has none."], "caution": "Some of these results are doubtful; see the notes after them.", "structure": {"cell": {"a": 4.988, "c": 30.207}, "sites": [["Tl", "6c", 0, 0, 0.2115], ["Ni", "6c", 0, 0, 0.3346], ["As", "6c", 0, 0, 0.0574], ["O", "6c", 0, 0, 0.1128], ["O", "18f", 0.0048, 0.344, 0.6271]], "relaxed_in": "r²SCAN+U (U = 2.4 eV on Ni)", "starting_structure": "a calculated one from the Open Quantum Materials Database"}, "values": {"neel_temperature_K": 14, "mean_field_temperature_K": 31, "curie_weiss_temperature_K": -9.4, "model_keeps_the_order": true, "magnon_bandwidth_meV": 9.9, "fastest_magnon_speed_km_per_s": 4.0, "mean_spins_with_what_they_induce_μB": {"Ni": 2.0}, "chief_couplings": [{"pair": "Ni–Ni", "distance_Å": 2.88, "neighbours": 3, "spins": "33% opposed", "J_meV": 1.19}, {"pair": "Ni–Ni", "distance_Å": 4.99, "neighbours": 6, "spins": "67% opposed", "J_meV": 0.17}, {"pair": "Ni–Ni", "distance_Å": 5.76, "neighbours": 3, "spins": "opposed", "J_meV": -2.35}]}, "ground_state": {"method": "r²SCAN+U", "program": "dft", "energy_above_hull_meV_per_atom": 0, "magnetic_order": "antiferromagnetic"}, "notes_on_the_results": {"notes": ["They are fitted to E = −Σ J e·e over pairs of unit vectors, so a positive J favours parallel spins. There are 4 couplings, out to 10.0 Å, which take in those of longer bonds. Of the couplings, 1 is too small to tell from none, and taken as none. The fit misses the energies by 0.01 meV per spin, where those energies span 8.2 meV per spin.", "All of one atom's couplings add up to: Ni +7.89 meV. In such a sum each counts as positive where it favours this order. In the model, parallel spins lie 5.2 meV per spin above this order, with the structure held.", "In the model this order is stable against every small turn, so no spiral, canting or other order lies lower.", "In one direction its order has next to no stiffness, since its layers or chains are hardly coupled or since couplings cancel, and a lone layer or chain of such spins never quite orders. So the Monte Carlo's figure is only an estimate: the temperature at which the order spreads across the finite sample that was simulated, or across one of its layers. Whether and where the real crystal orders would depend on its anisotropy and on quantum fluctuations, which are left out.", "The magnons are from linear spin-wave theory without anisotropy. The long waves' speed in the slowest direction couldn't be settled.", "The remaining notes are on the crystal's structure and ground state.", "The ground state's band edges weren't searched for again with spin–orbit coupling, so its gap with that may be too wide."]}, "run_times": {"this_property": ["r²SCAN+U single point, 6 runs (28 atoms, 24 k-points, spin-polarised): 14 to 21 s each on 16 vCPUs (Intel Xeon), summing to 1.8 min.", "r²SCAN+U single point, 5 runs (spin-polarised): from 13 s (14 atoms, 49 k-points) to 42 s (28 atoms, 25 k-points) on 4 vCPUs, summing to 2.3 min.", "UppASD, classical Heisenberg Monte Carlo temperature scan with the model's ground state and spin waves (4 spins and 24 couplings per cell, supercells of some thousands of spins): 25 s on 16 vCPUs (AMD EPYC).", "Together these used 44 vCPU-minutes."]}}